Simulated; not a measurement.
{"formula": "BaB6", "space_group": "Pm-3m", "property": "the elastic constants, and the bulk, shear and Young's moduli", "method": {"name": "small strains, starting from the crystal as relaxed in PBE+D3", "program": "our DFT code", "run_in": "PBE+D3", "as_run": ["Our DFT code strained the relaxed crystal, in PBE+D3."], "in_general": "The cell is strained slightly along each independent direction, its atoms are relaxed, and the elastic constants are read from the stresses, in the ground state's own method and magnetic order. The moduli are Hill's means for a dense polycrystal at 0 K. They say how a perfect crystal gives at first, and nothing of when it yields or breaks. Our DFT code, VASP or ABINIT gives the forces and stresses, and our own scripts fit the constants to them. Outside our DFT code they also relax the atoms, and they correct VASP's stress for its cutoff."}, "notes": ["Our DFT code strained the relaxed crystal, in PBE+D3."], "values": {"bulk_modulus_in_GPa": 152, "shear_modulus_in_GPa": 137, "Young's_modulus_in_GPa": 316}, "structure": {"cell": {"a": 4.237}, "sites": [["Ba", "1a", 0, 0, 0], ["B", "6f", 0.2045, 0.5, 0.5]], "relaxed_in": "PBE+D3", "starting_structure": "a measured one from the Crystallography Open Database"}, "notes_on_the_results": {"notes": ["Elastic constants in GPa (atoms relaxed under strains of about 2%): C₁₁ = 402, C₁₂ = 26.4, C₄₄ = 111.", "A polycrystal, by Hill's mean: bulk modulus 152 GPa, shear modulus 137 GPa, Young's modulus 316 GPa, Poisson's ratio 0.15."]}, "run_times": {"this_calculation": ["Our DFT code, PBE+D3 relaxation in a fixed cell for the elastic constants, 2 runs (7 atoms, 16×16×16 k-mesh): 11 s (4 steps) and 12 s (5 steps) on 16 vCPUs (AMD EPYC)."]}}